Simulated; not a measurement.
{"formula": "Y5Zn2Te2", "space_group": "Cmcm", "property": "orbital make-up of the electronic states", "method": {"name": "r²SCAN+rVV10, with Löwdin's projections of the states", "program": "our DFT code", "known_error": "In our tests on 61 crystals, our DFT code and VASP agreed within 0.05 eV on a centre and 1 point on a share nine times in ten, but another choice of orbitals often changes a share by 10 to 60% of itself, and typically moves a centre by 0.1 eV, or by 0.3 for an early metal's d and 0.7 for a metal's p."}, "notes": ["Our DFT code projects the states on free atoms' orbitals, made orthogonal by Löwdin's method, and our own script averages over energy, so counts and shares are approximate.", "A shell's centre is the mean energy of the middle 80% of its filled states, over all its element's atoms, and its marks are the means around their 10% and 90% points. Its count includes its share of the bonds, so a formally empty shell has one too.", "In our tests against measurement (in arXiv:1505.05245 and arXiv:2007.11150), r²SCAN put the d states of Zn and Cd 1.6 to 3.2 eV too high.", "Energies are from the Fermi level, and states are counted down to −17 eV. A shell may have gaps between its marks, so its centre is a mean and needn't be a level. Weight in a distant band can pull a mark far out, and the centre too.", "Densities of states are of both spins, and are converged to about 5%, except beside narrow peaks and in dips. Those at the Fermi level are averaged over about 0.1 eV, so beside a steep edge they take in its tail.", "The rest of the states lies in shells that aren't named, such as most elements' outer s, or in no orbital, as between the atoms. Most metals' empty p shells aren't projected on, so their neighbours' counts and shares take in part of that weight.", "The d shell of Y is wide enough to take in part of the neighbours' states, so its weight in the filled states and at the Fermi level can be too high.", "These states are calculated without spin–orbit coupling, which would split Te 5p.", "The remaining notes are on the crystal's structure and ground state.", "r²SCAN+rVV10 can give a metal moments that are too large, or that the real one lacks, and can choose the wrong order."], "caution": "The crystal's structure or ground state is in some doubt; see the notes after the results.", "structure": {"cell": {"a": 4.017, "b": 15.425, "c": 15.011}, "sites": [["Y", "4c", 0, 0.1044, 0.25], ["Y", "8f", 0, 0.2475, 0.6171], ["Y", "8f", 0, 0.4614, 0.1125], ["Zn", "4c", 0, 0.3069, 0.25], ["Zn", "4c", 0, 0.9115, 0.25], ["Te", "8f", 0, 0.1133, 0.0396]], "relaxed_in": "r²SCAN+rVV10", "starting_structure": "a guess, made by putting other elements into another crystal's structure, and relaxing or resizing it with learned potentials"}, "values": {"filled_shells": {"Y 4d": {"electrons_per_atom": 2.3, "centre_eV": -1.77, "lower_mark_eV": -5.9, "upper_mark_eV": -0.2}, "Zn 3d": {"electrons_per_atom": 9.9, "centre_eV": -7.06, "lower_mark_eV": -7.4, "upper_mark_eV": -6.8}, "Te 5s": {"electrons_per_atom": 1.6, "centre_eV": -12.48, "lower_mark_eV": -12.9, "upper_mark_eV": -11.1}, "Te 5p": {"electrons_per_atom": 4.5, "centre_eV": -4.21, "lower_mark_eV": -5.4, "upper_mark_eV": -2.6}}, "states_at_the_fermi_level_per_eV_per_atom": 0.67, "mean_states_per_eV_per_atom_in_ranges_from_the_fermi_level": {"−1.5 to 0 eV": 0.69, "−0.3 to 0 eV": 0.82, "0 to 0.3 eV": 0.7, "0 to 1.5 eV": 0.64}, "shares_at_the_fermi_level_percent": {"Y 4d": 82, "Te 5p": 2, "Zn 3d": 1, "the rest": 15}, "states_at_the_fermi_level_per_eV_per_atom_of_its_element": {"Y 4d": 1.0, "Zn 3d": 0.018, "Te 5s": 0.011, "Te 5p": 0.046}}, "ground_state": {"method": "r²SCAN+rVV10", "program": "our DFT code", "energy_above_hull_meV_per_atom": 0, "magnetic_order": "ferrimagnetic"}, "notes_on_the_results": {"notes": ["Within 1.5 eV of the Fermi level the density of states, per eV and atom and averaged over about 0.1 eV, is highest (1.06) at −0.35 eV. It stays above half of that from −0.88 to +0.83 eV. Within 1.5 eV of the Fermi level it is lowest (0.42) at −1.45 eV.", "The remaining notes are on the crystal's structure and ground state.", "Learned potentials relaxed some other structures of this formula and put them higher, and DFT didn't calculate them, so one may still be lower.", "In its magnetic order, a distortion shifts atoms by up to 0.01 Å, which is averaged out in the structure that is given."]}, "run_times": {"this_property": ["Our DFT code, r²SCAN+rVV10 single point with density of states, with its SCF unconverged (18 atoms, 243 k-points, 1,445-point k-mesh for the density of states, spin-polarised): 11 min on 16 vCPUs (Intel Xeon).", "Our DFT code, r²SCAN+rVV10 single point with density of states (18 atoms, 243 k-points, 1,445-point k-mesh for the density of states, spin-polarised): 15 min on 32 vCPUs (Intel Xeon).", "Together these used 11 vCPU-hours."]}}